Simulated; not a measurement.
{"material": "A free film of polar orthorhombic (Pca2₁) ZrO2 with (011) faces, 12 layers of cations thick, at its crystal's own lattice, bare", "series": ["A free film of polar orthorhombic (Pca2₁) ZrO2 with (011) faces, at its crystal's own lattice, bare. What changes is the thickness.", "A free film of a compound in the phase polar orthorhombic (Pca2₁) with (011) faces, 12 layers of cations thick, at its crystal's own lattice, bare. What changes is the compound.", "A free film of ZrO2 with faces that come from the fluorite cube's {110}, 12 layers of cations thick, at its crystal's own lattice, bare. What changes is the phase and its face.", "A free film of polar orthorhombic (Pca2₁) ZrO2 with (011) faces, 12 layers of cations thick, at its crystal's own lattice. What changes is what cancels the polarisation's bound charge."], "method": "Plane-wave PAW DFT in VASP 6.6.1, with static nuclei and a 600 eV cutoff, on a neutral periodic film of Zr24O48 with 14 Å of vacuum and a dipole correction. It was cut from the crystal's r²SCAN+rVV10 structure (indexed on a cell of 5.273, 5.062 and 5.085 Å at 90.0°, 90.0° and 90.0°), with a face of 5.273 × 7.175 Å at 90.0°. Energies are on a 2×1 k-mesh that is shifted off Γ. Levels are on a 2×2 one with Γ, which can miss a band's edge, and so are HSE06's energies, as differences from r²SCAN+rVV10's. One-shot HSE06 is HSE06's energy and levels on r²SCAN+rVV10's orbitals, without self-consistency. There is no vibrational energy, substrate or electrode. The learned potential PET-MAD, with an electrostatic term of ours, relaxed 474 arrangements of a face on 1 cut between the layers of cations, with the inside held, and then 39 whole films. It also relaxed 6 starts made from the forms that like films take at another thickness or strain, in a smaller cell or in a like compound. This film comes from such a start. With steps from PET-MAD, r²SCAN+rVV10 relaxed 4 structures, and this is the lowest that keeps the phase. The others ended -2.30, -2.31 and -2.31 eV from it. One that only DFT keeps may have little or no barrier against leaving its phase. No larger cell was searched, and no other phase unless this film or a like one fell into it. Every atom was free, with no symmetry. The other functionals' values are single points on that structure and on its crystal's. By our own marks, a film keeps its phase if at most a twentieth of its middle layers' bonds break, as few are new, and as vectors they lie within 0.35 Å of the crystal's on average. A bond that moves by over 1.2 Å counts as broken.", "known_errors": ["r²SCAN+rVV10's bare surface energies, as means over Wulff shapes, against 17 measured on oxides, nearly all by calorimetry on powders: 28% off on average (our mark is 25%), and 7 are too large in size; the changes between them are 79% off (mark 50%), and 37 of 49 go the right way. This missed our marks. The measurements disagree too: monoclinic ZrO2 has 3.45 J/m² by its heat of solution (Radha et al., 2009), and 1.93 by that of adsorbing water (Drazin and Castro, 2015).", "r²SCAN+rVV10's shifts of the outer atoms, against 18 from diffraction on TiO2, Al2O3, MgO and ZnO: 64% off on average (our mark is 40%), and 12 are too large in size; 16 of 18 have the right sign. This missed our marks.", "The crystals' ionisation energies in HSE06, one-shot or self-consistent, against 9 from photoemission on oxides and GaN: 7% off on average (our mark is 10%), and 3 are too large in size; the changes between them are 71% off (mark 50%), and 24 of 27 go the right way. This missed our marks.", "A search with twice the effort, from another seed, found a lower form, by over 0.02 J/m², in 0 of 40 bare films that keep their phase. The largest gain was 0.00 J/m², or 0% of their mean surface energy.", "The records give the forms so found, but a film with no such start may have missed as much.", "In PBEsol, Quantum ESPRESSO's energies for each area differ from VASP's by 1.1% on average, in 82 of our bare films.", "On average over the 319 of our bare ZrO2 films that had both, one-shot HSE06 differs from self-consistent HSE06 by 0.2% in the energy for each area, +0.05 eV (+0.6%) in the ionisation energy and +0.12 eV (+2.4%) in the gap."], "doubts": ["Some of these results are doubtful; see the notes after them."], "thickness_at_the_crystal's_density_nm": 2.15, "r²SCAN+rVV10_phase": "Of the 81 bonds that its middle has as cut, it has broken 0, and it has made 1 new. As vectors they lie 0.17 Å from the crystal's. The coordination there is 6.4. So it keeps its phase. It is only metastable, as another film that was found lies 2.31 eV a cell (96 meV per cation) lower in r²SCAN+rVV10, at the same lattice. Of the 81 bonds that that one's middle has as cut, it has broken 9, and it has made 9 new. As vectors they lie 0.59 Å from the crystal's. The coordination there is 6.3. So it has left its phase, as it was cut. Of the compound's crystals that we calculated, each turned and strained to fit, the nearest to its middle is tetragonal (P4₂/nmc), with the atoms a root-mean-square 0.18 Å off, and the next is cubic P-43m (the rhombohedral R3m phase before any strain), at 0.27 Å. That is no close fit.", "energies": {"about": "The film's energy over that of its crystal, for the area of its two faces, so it's their mean.", "excess_energy_J_per_m2": {"r²SCAN+rVV10": 2.153, "r²SCAN": 1.902, "PBEsol": 1.792, "LDA": 2.042, "one-shot HSE06": 1.777, "spread_as_percent_of_the_main_value": 17}, "the_compound's_usual_phase": "monoclinic (P2₁/c)", "the_film's_energy_over_that_phase's_crystal_meV_per_cation": {"r²SCAN+rVV10": 458.4, "r²SCAN": 424.2, "PBEsol": 405.0, "LDA": 441.9, "one-shot HSE06": 412.1}, "its_own_crystal's_part_of_that_meV_per_cation": {"r²SCAN+rVV10": 34.8, "r²SCAN": 50.0, "PBEsol": 52.3, "LDA": 40.1, "one-shot HSE06": 62.4}}, "r²SCAN+rVV10_stress": {"about": "The film's stress beyond its crystal's, as the mean of its two faces. It's positive where a face would shrink, and x is along the cell's first axis.", "excess_stress_N_per_m": {"xx": -1.83, "yy": 1.82, "xy": -0.49}}, "r²SCAN+rVV10_polarisation": {"the_crystal's_bound_charge_by_formal_charges": "0.91 e on each face of the cell (39 μC/cm²), positive on the bottom", "cations'_mean_shift_against_the_anions_along_x_y_and_the_normal_A": {"in_the_crystal": [0.0, 0.205, -0.204], "in_the_film's_middle": [0.005, 0.193, -0.064]}, "about_that_shift": "The film's is the crystal's, plus the mean change in each middle cation's offset from the centre of the 8 anions that are its nearest in the unstrained crystal.", "that_shift_in_the_middle_along_the_crystal's_as_percent_of_it": 63}, "levels_eV": {"the_top's_vacuum_over_the_bottom's": {"r²SCAN+rVV10": 2.31, "r²SCAN": 2.3, "PBEsol": 2.06, "LDA": 2.08}, "about_the_edges": "Against the vacuum beside each face. The film's own edges are its last filled and first empty levels, wherever in the film they lie. The crystal's edges are those of the bulk, placed by the mean potential at the middle layers' cations, so they leave out surface states and confinement.", "the_film's_own_edges": {"r²SCAN+rVV10": {"top": {"ionisation_energy": 6.26, "electron_affinity": 4.28}, "bottom": {"ionisation_energy": 3.95, "electron_affinity": 1.97}, "gap": 1.97}, "one-shot HSE06": {"top": {"ionisation_energy": 7.01, "electron_affinity": 3.86}, "bottom": {"ionisation_energy": 4.69, "electron_affinity": 1.54}, "gap": 3.15}}, "the_crystal's_edges": {"r²SCAN+rVV10": {"top": {"ionisation_energy": 7.63, "electron_affinity": 3.25}, "bottom": {"ionisation_energy": 5.32, "electron_affinity": 0.93}, "gap": 4.38}, "one-shot HSE06": {"top": {"ionisation_energy": 8.38, "electron_affinity": 2.77}, "bottom": {"ionisation_energy": 6.06, "electron_affinity": 0.46}, "gap": 5.61}}}, "r²SCAN+rVV10_structure": {"about": "Coordinations are Hoppe's effective ones, with their weighted bond lengths. An anion's charge is Bader's, with its hydrogens'. A face's anions are those down to 1.2 Å under its outer layer of cations.", "space_group_within_0.05_A": "P1", "its_cut_leaves_two_like_faces": false, "the_crystal": {"coordination": 6.8, "bond_A": 2.148, "bader_charge_e": 2.68, "anions": ["4 O on 3 cations at 2.12 Å, -1.33 e", "4 O on 4 cations at 2.19 Å, -1.35 e"]}, "layers_of_cations_from_the_top": {"coordination": [5.3, 6.1, 6.5, 6.3, 6.5, 6.4, 6.4, 6.5, 6.8, 6.7, 5.9, 4.7], "bond_A": [2.091, 2.133, 2.133, 2.13, 2.135, 2.132, 2.134, 2.132, 2.159, 2.13, 2.133, 2.049], "bader_charge_e": [2.62, 2.66, 2.68, 2.68, 2.68, 2.68, 2.68, 2.68, 2.69, 2.66, 2.65, 2.59]}, "spacings_between_them_A": [1.488, 1.999, 1.689, 1.877, 1.758, 1.846, 1.754, 1.938, 1.526, 1.983, 1.685], "their_changes_from_the_crystal's_percent": [-17.1, 11.5, -5.8, 4.6, -2.0, 2.9, -2.2, 8.1, -14.9, 10.6, -6.1], "each_face's_anions_and_any_foreign_ones_inside": {"top": ["2 O on 2 cations at 2.01 Å, -1.25 e", "3 O on 3 cations at 2.12 Å, -1.32 e"], "bottom": ["1 O on 2 cations at 2.02 Å, -1.31 e", "4 O on 3 cations at 2.14 Å, -1.32 e"]}, "cell_A": [[5.273, 0.0, 0.0], [0.0, 7.175, 0.0], [0.0, 0.0, 35.1]], "fractional_positions": {"O": "0.3885 0.9886 0.8008; 0.2647 0.5050 0.7879; 0.8508 0.8821 0.7840; 0.7348 0.4634 0.7823; 0.1353 0.2239 0.7468; 0.2276 0.7563 0.7353; 0.6310 0.1608 0.7348; 0.7146 0.7122 0.7270; 0.3404 0.4742 0.6938; 0.8520 0.4095 0.6858; 0.2706 0.0056 0.6827; 0.7703 0.9678 0.6778; 0.1427 0.7265 0.6423; 0.6385 0.6613 0.6327; 0.2225 0.2553 0.6310; 0.7195 0.2215 0.6269; 0.3523 0.9750 0.5912; 0.8558 0.9167 0.5816; 0.2825 0.5054 0.5794; 0.7850 0.4707 0.5761; 0.1497 0.2254 0.5401; 0.6466 0.1686 0.5298; 0.2264 0.7574 0.5284; 0.7249 0.7199 0.5240; 0.3609 0.4754 0.4900; 0.8672 0.4145 0.4780; 0.2878 0.0099 0.4769; 0.7834 0.9734 0.4731; 0.1410 0.7299 0.4405; 0.6300 0.6568 0.4262; 0.2340 0.2621 0.4248; 0.7306 0.2209 0.4199; 0.8522 0.8977 0.3812; 0.3271 0.9792 0.3806; 0.2697 0.5248 0.3765; 0.7812 0.4783 0.3673; 0.1802 0.2381 0.3333; 0.6712 0.1400 0.3277; 0.2687 0.7707 0.3198; 0.7773 0.7440 0.3143; 0.4306 0.4710 0.3027; 0.1358 0.0512 0.2727; 0.8928 0.4328 0.2719; 0.6388 0.9715 0.2544; 0.4110 0.3880 0.2344; 0.2356 0.7284 0.2315; 0.7857 0.6772 0.2148; 0.9810 0.1938 0.1992", "Zr": "0.4495 0.2459 0.7814; 0.5134 0.7385 0.7795; 0.0051 0.5003 0.7417; 0.9559 0.9749 0.7344; 0.4621 0.7476 0.6823; 0.5200 0.2371 0.6799; 0.0223 0.0011 0.6333; 0.9696 0.4821 0.6326; 0.4746 0.2499 0.5808; 0.5289 0.7338 0.5782; 0.0294 0.5007 0.5305; 0.9759 0.9844 0.5283; 0.4787 0.7475 0.4779; 0.5363 0.2392 0.4758; 0.0358 0.0062 0.4297; 0.9704 0.4953 0.4240; 0.4802 0.2657 0.3757; 0.5393 0.7379 0.3675; 0.0178 0.9829 0.3321; 0.0542 0.5219 0.3242; 0.4580 0.2041 0.2805; 0.5475 0.6661 0.2628; 0.9670 0.9486 0.2263; 0.0447 0.4533 0.2211"}}, "notes_on_the_results": {"doubts": ["By formal charges, the crystal's polarisation and any moved ions leave over 11 μC/cm² on each face. So its energy and stress include those of the field and the changed polarisation throughout it, and aren't its faces' own.", "Any faces with which it leaves its phase are passed over, so its faces needn't be those that it has at other thicknesses.", "No barrier towards the lower film was calculated, so this one may only rest on a shoulder on the way there."]}, "run_times": ["a crystal's r²SCAN+rVV10 relaxation in VASP, with steps from PET-MAD, 10 runs (12 to 24 atoms): 274 to 1,537 s each on 16 vCPUs (AMD EPYC, Intel Xeon).", "a search of the faces with the learned potential PET-MAD, 2 runs (72 atoms): 426 to 465 s each on 16 vCPUs (AMD EPYC, Intel Xeon).", "a film's r²SCAN+rVV10 relaxation in VASP, with steps from PET-MAD, 14 runs (72 atoms): 1,021 to 7,495 s each on 16 vCPUs (AMD EPYC, Intel Xeon).", "relaxations with the learned potential PET-MAD (72 atoms): 150 s on 8 vCPUs (AMD EPYC).", "a film's single points in VASP, in r²SCAN+rVV10, r²SCAN, PBEsol and the LDA, with Bader's charges by critic2 (72 atoms): 2,205 s on 16 vCPUs (Intel Xeon).", "a film's one-shot HSE06 single point in VASP, after one in r²SCAN+rVV10 (72 atoms): 1,669 s on 32 vCPUs (AMD EPYC).", "a crystal's single points in VASP, in r²SCAN+rVV10, r²SCAN, PBEsol and the LDA, with Bader's charges by critic2 (12 atoms): 174 s on 8 vCPUs (AMD EPYC).", "a crystal's one-shot HSE06 single point in VASP, after one in r²SCAN+rVV10, 3 runs (12 atoms): 171 to 197 s each on 8 vCPUs (AMD EPYC).", "a crystal's single points in VASP, in r²SCAN+rVV10, r²SCAN, PBEsol and the LDA, with Bader's charges by critic2, 2 runs (12 atoms): 179 to 240 s each on 16 vCPUs (AMD EPYC).", "a crystal's r²SCAN+rVV10 relaxation in VASP, with steps from PET-MAD, 2 runs (12 atoms): 330 to 446 s each on 8 vCPUs (Intel Xeon)."]}